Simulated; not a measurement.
{"formula": "BaSrSb2As2", "space_group": "Pm", "property": "orbital make-up of the electronic states", "method": {"name": "r²SCAN+rVV10, with Löwdin's projections of the states", "program": "our DFT code", "known_error": "In our tests on 61 crystals, our DFT code and VASP agreed within 0.05 eV on a centre and 1 point on a share nine times in ten, but another choice of orbitals often changes a share by 10 to 60% of itself, and typically moves a centre by 0.1 eV, or by 0.3 for an early metal's d and 0.7 for a metal's p."}, "notes": ["Our DFT code projects the states on free atoms' orbitals, made orthogonal by Löwdin's method, and our own script averages over energy, so counts and shares are approximate.", "A shell's centre is the mean energy of the middle 80% of its filled states, over all its element's atoms, and its marks are the means around their 10% and 90% points. Its count includes its share of the bonds, so a formally empty shell has one too.", "Energies are from the Fermi level, and states are counted down to −17 eV. A shell may have gaps between its marks, so its centre is a mean and needn't be a level. Weight in a distant band can pull a mark far out, and the centre too.", "Densities of states are of both spins, and are converged to about 5%, except beside narrow peaks and in dips. Those at the Fermi level are averaged over about 0.1 eV, so beside a steep edge they take in its tail.", "The rest of the states lies in shells that aren't named, such as most elements' outer s, or in no orbital, as between the atoms. Most metals' empty p shells aren't projected on, so their neighbours' counts and shares take in part of that weight.", "The empty d shells of Ba and Sr are projected on for the shares, and not for the counts.", "The d shells of Ba and Sr are wide enough to take in part of the neighbours' states, so their weight at the Fermi level can be too high.", "These states are calculated without spin–orbit coupling, which would split Ba 5p and Sb 5p."], "values": {"filled_shells": {"Ba 5p": {"electrons_per_atom": 6.0, "centre_eV": -13.55, "lower_mark_eV": -13.9, "upper_mark_eV": -12.6}, "Sb 5s": {"electrons_per_atom": 1.8, "centre_eV": -8.93, "lower_mark_eV": -11.0, "upper_mark_eV": -4.6}, "Sb 5p": {"electrons_per_atom": 3.7, "centre_eV": -2.29, "lower_mark_eV": -6.2, "upper_mark_eV": -0.6}, "As 4s": {"electrons_per_atom": 1.8, "centre_eV": -10.61, "lower_mark_eV": -13.2, "upper_mark_eV": -6.0}, "As 4p": {"electrons_per_atom": 3.9, "centre_eV": -2.77, "lower_mark_eV": -6.5, "upper_mark_eV": -0.9}}, "states_at_the_fermi_level_per_eV_per_atom": 0.29, "mean_states_per_eV_per_atom_in_ranges_from_the_fermi_level": {"−1.5 to 0 eV": 0.57, "−0.3 to 0 eV": 0.31, "0 to 0.3 eV": 0.24, "0 to 1.5 eV": 0.26}, "shares_at_the_fermi_level_percent": {"Sb 5p": 37, "As 4p": 32, "Ba 5d": 12, "Sr 4d": 10, "Sb 5s": 3, "As 4s": 3, "the rest": 4}, "states_at_the_fermi_level_per_eV_per_atom_of_its_element": {"Ba 5d": 0.2, "Sr 4d": 0.17, "Sb 5s": 0.027, "Sb 5p": 0.32, "As 4s": 0.024, "As 4p": 0.27}}, "structure": {"cell": {"a": 4.551, "b": 4.283, "c": 9.562, "beta": 102.08}, "sites": [["Ba", "1a", 0, 0, 0], ["Sr", "1b", 0.1767, 0.5, 0.4017], ["Sb", "1a", 0.3777, 0, 0.7022], ["Sb", "1b", 0.7928, 0.5, 0.6797], ["As", "1a", 0.624, 0, 0.2853], ["As", "1b", 0.5654, 0.5, 0.1415]], "relaxed_in": "r²SCAN+rVV10", "starting_structure": "a calculated one from the Open Quantum Materials Database"}, "ground_state": {"method": "r²SCAN+rVV10", "program": "our DFT code", "energy_above_hull_meV_per_atom": 7, "magnetic_order": "none"}, "notes_on_the_results": {"notes": ["Within 1.5 eV of the Fermi level the density of states, per eV and atom and averaged over about 0.1 eV, is highest (0.84) at −1.45 eV. Within 1.5 eV of the Fermi level it is lowest (0.16) at +0.40 eV."]}, "run_times": {"this_property": ["Our DFT code, r²SCAN+rVV10 single point with density of states, 2 runs (6 atoms, 256 k-points, 1,575-point k-mesh for the density of states): 49 to 50 s each on 16 vCPUs (AMD EPYC).", "Of these, the runs added for the analysis of the shells (methods run: r²SCAN+rVV10) used 13 vCPU-minutes.", "Of these, the runs added for the analysis of the Fermi level (methods run: r²SCAN+rVV10) used 13 vCPU-minutes.", "A calculation may also rest on runs that weren't added for it."]}}